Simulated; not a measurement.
{"formula": "Ba2CaSe3", "space_group": "P-3m1", "property": "electronic permittivity and Born charges", "method": {"name": "HSE06 perturbation theory, with the ions held, on the structure from r²SCAN+rVV10", "program": "dft", "known_error": "In our tests of HSE06 on 19 crystals without moments, the electronic permittivity was typically 2% from the measured one, and at worst 35% too low."}, "notes": ["The indices and the reflectance, at normal incidence, hold well below the gap and above the vibrations, and the polarisability is by Clausius and Mossotti's relation. A single permittivity is a mean over directions, and the single index and the reflectance follow from the mean electronic permittivity. The principal indices are listed lowest first, and the birefringence is their spread.", "Tensors have x along a and y in the plane of a and b, and a Born tensor is that of the atom at its site's listed position, with a row for each direction of the field. An element's sites are numbered in the structure's order.", "The structure's stability wasn't tested in HSE06.", "The remaining notes are on the crystal's structure and ground state.", "The gap in r²SCAN+rVV10 is typically 20 to 30% too narrow, by our tests."], "caution": "Some of these results are doubtful; see the notes after them.", "structure": {"cell": {"a": 4.502, "c": 11.091}, "sites": [["Ba", "2d", "1/3", "2/3", 0.322], ["Ca", "1a", 0, 0, 0], ["Se", "1b", 0, 0, 0.5], ["Se", "2d", "1/3", "2/3", 0.856]], "relaxed_in": "r²SCAN+rVV10", "starting_structure": "a calculated one from the Open Quantum Materials Database"}, "values": {"electronic_permittivity": 4.86, "refractive_index": 2.2, "principal_refractive_indices": [2.199, 2.199, 2.214], "birefringence": 0.014, "reflectance_below_the_gap": 0.141, "electronic_polarisability_Å3_per_formula_unit": 26.1, "electronic_permittivity_tensor": [[4.84, 0, 0], [0, 4.84, 0], [0, 0, 4.9]], "born_charges_e": [{"site": "Ba", "mean": 2.55, "tensor": [[2.49, 0, 0], [0, 2.49, 0], [0, 0, 2.68]]}, {"site": "Ca", "mean": 2.35, "tensor": [[2.45, 0, 0], [0, 2.45, 0], [0, 0, 2.15]]}, {"site": "Se1", "mean": -2.55, "tensor": [[-2.48, 0, 0], [0, -2.48, 0], [0, 0, -2.68]]}, {"site": "Se2", "mean": -2.45, "tensor": [[-2.47, 0, 0], [0, -2.47, 0], [0, 0, -2.42]]}]}, "ground_state": {"method": "r²SCAN+rVV10", "program": "dft", "energy_above_hull_meV_per_atom": 37, "magnetic_order": "none"}, "notes_on_the_results": {"notes": ["Those differ slightly, which adds to the error of any difference between the runs, and can by itself fail a check.", "The field's k-mesh was a little too coarse. So HSE06's response is corrected by two thirds of the change that r²SCAN shows from that mesh to a converged one, since HSE06's electronic permittivity changed by about that share in our tests. Uncorrected, the mean electronic permittivity is 4.80."]}, "run_times": {"this_property": ["HSE06 single point (6 atoms, 36 k-points): 8 s on 16 vCPUs (Intel Xeon).", "HSE06 DFPT permittivity and Born charges with their ground state (6 atoms, 36 k-points): 4.6 min on 16 vCPUs (Intel Xeon).", "r²SCAN DFPT permittivity and Born charges with their ground state (6 atoms, 36 k-points): 56 s on 4 vCPUs (Intel Xeon).", "r²SCAN DFPT permittivity and Born charges with their ground state (6 atoms, 72 k-points, further k-points of its own for the field's response): 51 s on 4 vCPUs (AMD EPYC).", "Together these used 83 vCPU-minutes."]}}